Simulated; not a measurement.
{"material": "amorphous SiO₂/largely crystalline HfO₂ with an oxide layer of 75% Ga and 25% Pr", "family": "dipole layers between amorphous silica and largely crystalline hafnia", "design": {"dopant": "Ga", "codopant": "Pr", "share": 25}, "added_cations_1e14_per_cm2": {"Ga": 5.44, "Pr": 1.81}, "method": "Learned potentials made this structure. NEP89 quenched the two films, and PET-MAD relaxed them, and then, with every mass set to 25 u, melted the middle of the stack at 5000 K, held it at 3200 K for 4.5 ps, cooled it to 1400 K in 9 ps and then to 100 K, and relaxed it. r²SCAN in our DFT code at 500 eV (PAW, Γ point, dipole correction) then relaxed it for up to 12 steps, towards 0.12 eV/Å. Atoms tagged 0 stayed where the potentials put them, and those tagged 2 moved as one body. The undoped stacks' and crystalline oxides' values were calculated beforehand in our DFT code, with the same PAW files. A threshold shift is the vacuum step of a blank, which is the same stack with a layer of HfO₂, less this stack's. The learned potential is poor for open 4f shells, so it melted La in place of Pr, and only the DFT relaxation tells the two apart. There Pr is trivalent, with its 4f electrons held in the core, so their levels are left out of the gap.", "check_against_measurements": "This method missed its check: for six elements, differences between mean shifts were 0.32 V off, where 0.25 was allowed and predicting no change gives 0.44. That supports a large change's direction, and not its size. The other quantities are unchecked. No measured shift was compared for Ga. No measured shift was compared for Pr.", "limits": "There is no silicon channel, gate metal or fixed charge, and the layer was put at the interface by hand. The potentials have no explicit long-range electrostatics. PET-MAD's energies favour large dipoles more than r²SCAN's do, so it probably exaggerates differences between layers. The slab's free faces can set its gap. The melt's height is fixed by an assumed volume for each oxide, which the added thickness mostly repeats.", "note": "This is one small glass. Its step scatters from glass to glass by 0.6 to 1.2 V, depending on the layer, so only the mean of many is a prediction. A state's shares are as our DFT code divides it among the atoms, and another division would give other shares.", "caution": "Some of these results are doubtful; see the notes after them.", "zero_of_the_shifts": "The blank only adds HfO₂ to HfO₂, which should shift nothing, yet its vacuum step lies 0.26 ± 0.05 V from that of the stack with no layer, for an unknown cause. So the zero of these shifts is unsure by about that much, and those from the blank were mostly more negative than the measured ones. This layer's mean shift is negative from the blank and positive from the stack with no layer, so the calculation doesn't show which way it moves a threshold.", "threshold_shift_of_all_cells_V": {"mean": -0.034, "standard_error": 0.068, "cells": 127, "mean_from_the_stack_with_no_layer": 0.227}, "r2SCAN": {"vacuum_step_hafnia_less_silica_eV": -3.382, "slab_gap_eV": 0.728, "highest_filled_state_shares": {"O": 0.94, "Si": 0.06, "Hf": 0.0, "Pr": 0.0, "Ga": 0.0}, "lowest_empty_state_shares": {"O": 0.39, "Si": 0.0, "Hf": 0.6, "Pr": 0.0, "Ga": 0.01}, "threshold_shift_V": 2.414, "largest_force_left_eV_per_angstrom": 0.169, "dopants": {"Ga": {"effective_coordination_number": 3.97, "oxygen_bond_angstrom": 1.866, "share_of_its_oxygens_on_Si": 0.23, "share_of_its_oxygens_on_Hf": 0.73}, "Pr": {"effective_coordination_number": 5.39, "oxygen_bond_angstrom": 2.429, "share_of_its_oxygens_on_Si": 0.46, "share_of_its_oxygens_on_Hf": 0.69}}, "Si_O_Si_bridges": 44, "oxygens_on_one_Si": 8, "O_O_bonds": 0}, "structure_from_the_learned_potentials": {"cell_angstrom": [10.5, 10.5, 29.0], "elements": "O O O Si O O Si O O Si Si Si O O Si Si O Si O Si O Si Si Si O O Si O Si O O O Si Si O O Si O O Si O O Si O O O O O O O O O O Si O Si Si O O Si O O O O O O O O Si O O O O Hf Hf O O O O O O O O Hf Hf O O Hf O O O Hf O O O O Hf Hf O O O O Hf O Hf O O O Hf O Hf Hf O O O O O Hf Hf Hf O O O Hf Hf O O Hf O Hf O O O Hf O Hf O O O O Hf O Hf O Pr O Ga Ga O O Pr O O O O Ga Ga O O O O O Ga Ga", "tags": "01101111001111000100001000001101110101111011110100001100111001111000101021211221222121121211111111222211122221221211122112212211122222112112221111111111111111111111", "positions_angstrom": [[9.99, 1.163, 5.589], [7.837, 0.966, 10.949], [5.11, 10.194, 13.158], [6.334, 0.602, 7.379], [10.118, 7.99, 9.589], [0.214, 6.547, 12.013], [8.03, 2.515, 11.458], [0.698, 9.032, 11.745], [8.33, 4.993, 8.081], [7.31, 4.896, 9.346], [1.238, 1.262, 8.654], [3.753, 7.5, 9.516], [6.699, 8.916, 10.819], [1.772, 2.125, 9.964], [10.016, 8.405, 7.97], [2.273, 7.023, 7.199], [2.165, 5.665, 6.301], [7.204, 7.479, 11.379], [5.89, 4.426, 8.665], [10.462, 2.546, 6.378], [2.137, 4.033, 8.37], [7.879, 7.685, 6.156], [3.949, 5.264, 11.513], [8.198, 4.75, 6.465], [9.816, 9.944, 7.469], [5.176, 10.099, 6.827], [4.969, 8.501, 7.049], [7.59, 0.715, 6.36], [5.405, 3.138, 13.062], [7.264, 6.27, 10.268], [8.616, 7.689, 7.593], [5.016, 4.647, 12.577], [1.135, 5.236, 12.219], [10.196, 7.871, 11.2], [2.608, 6.528, 8.724], [7.808, 3.661, 10.314], [9.007, 10.452, 6.144], [0.805, 4.423, 13.583], [3.552, 4.044, 10.548], [6.693, 10.477, 10.328], [2.797, 0.139, 11.781], [3.49, 7.952, 6.604], [5.84, 7.032, 14.267], [8.713, 7.907, 11.913], [0.964, 10.41, 9.609], [4.215, 2.113, 12.675], [8.546, 9.016, 5.392], [9.383, 2.682, 12.29], [6.987, 0.029, 8.744], [0.841, 7.789, 7.248], [8.214, 6.169, 5.622], [1.482, 3.083, 6.017], [4.444, 6.547, 10.649], [4.327, 0.581, 12.07], [6.249, 7.796, 6.311], [5.566, 3.624, 7.266], [2.103, 3.673, 9.907], [6.89, 8.137, 14.911], [2.29, 0.863, 7.557], [2.477, 4.132, 6.785], [10.492, 2.224, 7.961], [6.82, 2.696, 12.532], [5.221, 0.57, 10.708], [2.868, 8.646, 10.206], [2.686, 5.707, 12.434], [5.664, 2.043, 7.579], [4.088, 3.887, 6.638], [4.992, 8.235, 8.638], [1.842, 9.755, 10.803], [6.736, 4.058, 6.218], [1.009, 4.461, 10.811], [9.41, 3.754, 6.035], [3.503, 0.563, 21.594], [8.786, 0.371, 19.456], [2.09, 5.82, 22.079], [2.353, 5.755, 19.842], [2.398, 9.323, 20.068], [8.711, 2.322, 23.559], [8.713, 9.317, 23.56], [4.721, 0.723, 17.896], [0.975, 0.571, 21.794], [6.226, 4.072, 21.794], [0.653, 9.321, 23.606], [7.058, 4.135, 15.751], [10.007, 0.57, 23.186], [2.053, 0.294, 18.035], [10.014, 6.053, 19.38], [2.091, 9.32, 22.079], [9.984, 1.265, 18.083], [8.712, 5.822, 23.561], [7.923, 0.024, 14.75], [8.863, 4.304, 19.376], [10.417, 3.859, 18.215], [7.405, 0.227, 17.946], [7.563, 5.866, 20.007], [7.412, 2.313, 16.572], [8.787, 7.664, 19.495], [6.154, 2.163, 18.245], [8.754, 7.565, 21.602], [3.461, 9.318, 23.552], [8.755, 0.566, 21.603], [0.652, 2.321, 23.607], [8.934, 0.911, 16.171], [5.093, 9.932, 15.966], [3.386, 7.602, 19.419], [6.227, 0.573, 21.794], [3.501, 4.067, 21.596], [0.973, 4.07, 21.791], [4.754, 7.57, 23.181], [2.377, 4.082, 17.779], [7.343, 9.321, 22.087], [2.089, 2.321, 22.079], [7.618, 9.299, 20.052], [5.9, 2.32, 23.607], [2.41, 6.097, 16.208], [10.001, 9.222, 19.036], [7.784, 2.37, 19.704], [4.754, 0.569, 23.18], [10.007, 4.07, 23.185], [1.278, 2.278, 17.85], [7.222, 7.636, 18.042], [0.976, 7.57, 21.793], [6.228, 7.572, 21.796], [3.728, 4.075, 19.372], [4.754, 4.07, 23.18], [5.901, 5.82, 23.608], [4.309, 7.502, 14.398], [5.845, 9.247, 17.822], [5.501, 3.193, 14.691], [7.341, 2.321, 22.086], [3.459, 2.318, 23.55], [3.461, 5.822, 23.551], [0.654, 5.819, 23.606], [10.006, 7.569, 23.185], [2.226, 2.294, 19.724], [1.001, 5.813, 17.836], [3.503, 7.566, 21.594], [4.836, 9.272, 19.53], [10.045, 9.603, 16.326], [8.752, 4.069, 21.603], [7.342, 5.821, 22.088], [5.901, 9.322, 23.607], [3.518, 0.481, 19.559], [2.607, 1.963, 16.199], [3.408, 4.132, 15.557], [5.957, 5.753, 15.279], [6.239, 9.908, 14.506], [0.93, 9.289, 17.571], [4.811, 5.841, 19.324], [6.395, 6.971, 12.715], [9.319, 7.842, 15.023], [2.342, 9.239, 16.03], [10.128, 2.189, 15.324], [4.398, 7.78, 17.526], [1.699, 7.704, 18.233], [3.377, 0.272, 16.357], [6.401, 6.011, 18.498], [7.526, 4.677, 17.796], [5.03, 3.689, 17.551], [4.843, 2.37, 19.82], [8.537, 4.502, 14.624], [10.12, 6.629, 16.635], [9.831, 3.366, 13.913], [3.34, 7.677, 15.939]]}, "structure_after_r2SCAN": {"cell_angstrom": [10.5, 10.5, 29.0], "elements": "O O O Si O O Si O O Si Si Si O O Si Si O Si O Si O Si Si Si O O Si O Si O O O Si Si O O Si O O Si O O Si O O O O O O O O O O Si O Si Si O O Si O O O O O O O O Si O O O O Hf Hf O O O O O O O O Hf Hf O O Hf O O O Hf O O O O Hf Hf O O O O Hf O Hf O O O Hf O Hf Hf O O O O O Hf Hf Hf O O O Hf Hf O O Hf O Hf O O O Hf O Hf O O O O Hf O Hf O Pr O Ga Ga O O Pr O O O O Ga Ga O O O O O Ga Ga", "tags": "01101111001111000100001000001101110101111011110100001100111001111000101021211221222121121211111111222211122221221211122112212211122222112112221111111111111111111111", "positions_angstrom": [[9.99, 1.163, 5.589], [7.832, 1.005, 10.966], [5.075, 10.253, 12.805], [6.334, 0.602, 7.379], [10.141, 7.993, 9.586], [0.44, 6.754, 12.043], [8.043, 2.539, 11.487], [0.622, 9.209, 11.735], [8.33, 4.993, 8.081], [7.31, 4.896, 9.346], [1.274, 1.345, 8.668], [3.705, 7.569, 9.478], [6.743, 9.006, 10.801], [1.534, 2.235, 10.081], [10.016, 8.405, 7.97], [2.273, 7.023, 7.199], [2.165, 5.665, 6.301], [7.211, 7.542, 11.281], [5.89, 4.426, 8.665], [10.462, 2.546, 6.378], [2.137, 4.033, 8.37], [7.879, 7.685, 6.156], [4.05, 5.271, 11.347], [8.198, 4.75, 6.465], [9.816, 9.944, 7.469], [5.176, 10.099, 6.827], [4.969, 8.501, 7.049], [7.59, 0.715, 6.36], [5.424, 3.244, 12.876], [7.277, 6.315, 10.214], [8.616, 7.689, 7.593], [5.328, 4.68, 12.128], [1.278, 5.394, 12.201], [10.246, 7.955, 11.179], [2.608, 6.528, 8.724], [7.777, 3.706, 10.381], [9.007, 10.452, 6.144], [0.893, 4.611, 13.571], [3.525, 4.054, 10.473], [6.682, 10.557, 10.297], [2.745, 0.292, 11.624], [3.49, 7.952, 6.604], [5.673, 7.466, 14.032], [8.746, 7.9, 11.888], [0.868, 10.472, 9.558], [4.229, 2.224, 12.518], [8.546, 9.016, 5.392], [9.424, 2.72, 12.285], [6.987, 0.029, 8.744], [0.841, 7.789, 7.248], [8.214, 6.169, 5.622], [1.482, 3.083, 6.017], [4.411, 6.641, 10.606], [4.277, 0.73, 11.821], [6.249, 7.796, 6.311], [5.566, 3.624, 7.266], [2.042, 3.716, 9.898], [6.74, 8.574, 14.62], [2.488, 1.071, 7.765], [2.477, 4.132, 6.785], [10.492, 2.224, 7.961], [6.877, 2.639, 12.649], [5.204, 0.722, 10.492], [2.777, 8.68, 10.185], [2.898, 5.597, 12.509], [5.664, 2.043, 7.579], [4.088, 3.887, 6.638], [4.992, 8.235, 8.638], [1.779, 9.859, 10.717], [6.736, 4.058, 6.218], [1.06, 4.67, 10.797], [9.41, 3.754, 6.035], [3.092, 1.18, 21.068], [8.44, 0.948, 19.0], [1.68, 6.436, 21.553], [1.964, 6.349, 19.335], [1.963, 9.962, 19.527], [8.301, 2.938, 23.032], [8.303, 9.934, 23.034], [4.4, 1.326, 17.448], [0.565, 1.187, 21.268], [5.816, 4.688, 21.268], [0.243, 9.937, 23.08], [6.919, 4.646, 15.305], [9.596, 1.186, 22.66], [1.684, 0.975, 17.487], [9.626, 6.67, 18.826], [1.681, 9.936, 21.553], [9.661, 1.864, 17.756], [8.302, 6.438, 23.035], [7.837, 0.435, 14.376], [8.536, 4.908, 18.858], [10.05, 4.486, 17.655], [7.176, 0.749, 17.407], [7.166, 6.44, 19.494], [7.189, 2.887, 16.202], [8.377, 8.233, 18.975], [5.766, 2.8, 17.807], [8.344, 8.181, 21.075], [3.051, 9.934, 23.026], [8.344, 1.182, 21.077], [0.242, 2.937, 23.081], [8.631, 1.415, 15.881], [4.946, 10.541, 15.576], [3.025, 8.207, 18.908], [5.817, 1.189, 21.267], [3.091, 4.684, 21.07], [0.563, 4.686, 21.265], [4.344, 8.186, 22.655], [2.0, 4.647, 17.2], [6.932, 9.937, 21.56], [1.679, 2.937, 21.552], [7.152, 9.895, 19.509], [5.49, 2.937, 23.081], [2.118, 6.722, 15.729], [9.623, 9.793, 18.62], [7.38, 2.962, 19.234], [4.344, 1.185, 22.653], [9.596, 4.686, 22.659], [0.865, 2.89, 17.074], [6.833, 8.175, 17.566], [0.566, 8.186, 21.267], [5.817, 8.188, 21.27], [3.288, 4.66, 18.858], [4.344, 4.686, 22.654], [5.491, 6.436, 23.082], [4.148, 7.943, 14.025], [5.545, 9.833, 17.483], [5.298, 3.625, 14.451], [6.931, 2.938, 21.56], [3.049, 2.934, 23.023], [3.051, 6.438, 23.024], [0.244, 6.435, 23.079], [9.596, 8.185, 22.659], [1.868, 2.934, 19.239], [0.633, 6.411, 17.244], [3.093, 8.182, 21.068], [4.414, 9.897, 19.101], [9.837, 10.222, 15.951], [8.341, 4.685, 21.077], [6.932, 6.437, 21.562], [5.491, 9.939, 23.081], [3.09, 1.149, 19.037], [2.46, 2.558, 15.63], [3.197, 4.747, 15.054], [5.675, 6.219, 15.091], [6.137, 10.332, 14.2], [0.648, 9.922, 17.212], [4.412, 6.451, 18.816], [6.351, 7.106, 12.595], [9.145, 8.598, 14.45], [2.158, 9.865, 15.528], [10.108, 2.713, 15.34], [4.088, 8.414, 17.078], [1.347, 8.296, 17.721], [3.186, 0.877, 15.801], [5.99, 6.535, 17.942], [7.222, 5.257, 17.31], [4.688, 4.332, 17.17], [4.473, 2.974, 19.368], [8.446, 4.835, 14.205], [9.79, 7.197, 16.053], [9.815, 3.692, 13.745], [3.073, 8.274, 15.468]]}, "notes_on_the_results": {"known_limit": "Where our DFT code holds a lanthanide's 4f shell in the core, it uses pslibrary's PAW files with an added f projector. That projector was set by agreement with VASP, so a repeat in VASP isn't wholly independent. "}, "run_times": ["melt and quench of 2 cells with the learned potential PET-MAD, 64 runs (164 atoms): 2,189 to 5,315 s each on 4 vCPUs (AMD EPYC, Intel Xeon).", "r²SCAN relaxation in our DFT code, 127 runs (164 atoms): 112 to 1,288 s each on 16 vCPUs (AMD EPYC, Intel Xeon).", "HSE06 single point in our DFT code, 4 runs (164 atoms): 423 to 804 s each on 16 vCPUs (AMD EPYC, Intel Xeon).", "r²SCAN relaxation in our DFT code (164 atoms): 599 s on 16 vCPUs (AMD EPYC)."]}